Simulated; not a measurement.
{"formula": "BaNiF6", "space_group": "R-3m", "property": "quasiparticle band gap", "method": {"name": "G₀W₀ from r²SCAN, without phonons or spin–orbit coupling, but for the values that name the coupling", "program": "dft", "known_error": "In our tests on nine compounds of Fe, Co, Ni, Ru or Pt without moments, whose gaps are under 3 eV, G₀W₀ from r²SCAN missed the measured gap by 0.25 eV on average, and was usually too wide."}, "notes": ["If the gap lies between d levels of Ni, it is among the least sure in GW, and can change by over 0.5 eV with the functional that GW starts from.", "For the gap with spin–orbit coupling, each band edge is moved as the coupling moves it in r²SCAN.", "Excitons absorb light below this gap: in our calculations on halides by 0.1 eV in a network with a narrow gap, as in PbI₂, and by 0.5 to 2.3 eV where the gap is wide or the complexes are separate, as in NaCl, LiF and Cs₂TiBr₆.", "The DFT code gives the quasiparticle levels, and our own scripts extrapolate them in plane waves and k-points and interpolate them onto a denser mesh of k-points.", "Coordinates of k are in the reciprocal axes of the conventional cell."], "caution": "Some of these results are doubtful; see the notes after them.", "values": {"band_gap_eV": 5.12, "gap_type": "indirect, but nearly direct", "valence_top_at": "zone-boundary point k = (0.5, 0.5, 0)", "conduction_bottom_at": "Γ", "least_direct_gap_eV": 5.14, "least_direct_gap_at": "zone-boundary point k = (0.5, 0.5, 0)", "numerical_error_eV": 0.09, "quasiparticle_weight_at_valence_top": 0.71, "quasiparticle_weight_at_conduction_bottom": 0.73, "gap_between_the_same_states_in_r²SCAN_eV": 2.2, "gap_between_the_same_states_with_bare_exchange_eV": 16.8, "band_gap_with_spin_orbit_eV": 5.11, "least_direct_gap_with_spin_orbit_eV": 5.14}, "structure": {"cell": {"a": 7.32, "c": 6.966}, "sites": [["Ba", "3a", 0, 0, 0], ["Ni", "3b", 0, 0, 0.5], ["F", "18h", 0.1126, 0.8874, 0.6518]], "relaxed_in": "r²SCAN+U (U = 2.4 eV on Ni)", "starting_structure": "a calculated one from the Materials Project"}, "ground_state": {"method": "r²SCAN+U", "program": "dft", "energy_above_hull_meV_per_atom": 0, "band_gap_eV": 2.4, "magnetic_order": "none"}, "notes_on_the_results": {"notes": ["G₀W₀ starts from r²SCAN without the U, whose gap on this structure is 2.20 eV.", "Other k-points, in another valley or along a flat band, lie so near an edge in energy that whether the gap is direct is too close to tell. Taken at face value, the valence band is 0.02 eV lower at a point near k = (0.33, 0.67, 0.27) than at the zone-boundary point k = (0.5, 0.5, 0), and the conduction band is 0.02 eV higher at the zone-boundary point k = (0.5, 0.5, 0) than at Γ.", "In r²SCAN+U the valence-band top lies elsewhere, at Γ. G₀W₀ puts the band there 0.32 eV below its own top.", "On 64 k-points, with the screening and the empty bands cut off at 100 eV, G₀W₀'s gap is an unconverged 5.29 eV. Extrapolating the mesh, from 32 and 64 points, changes that by 0.00 eV. Extrapolating the basis, by runs with harder PAW files and cutoffs of up to 260 eV on a coarser mesh, and by a remainder that is fitted to higher cutoffs in small cells, changes it by −0.17 eV. The numerical error is about ±0.09 eV, mostly from the basis.", "G₀W₀ more than doubles r²SCAN's gap, so it depends more than usual on that start. In our tests on 14 such crystals, a start from HSE06 gave 0.1 to 1.3 eV more, with a median of 0.45.", " That shortfall comes from our incomplete basis and not from GW, since with the DFT code's basis correction, which these runs lack, it gives 1.0 eV. From HSE06 it gives 1.4 eV without that correction and 1.9 with it.", "Spin–orbit coupling changes r²SCAN's gap by under 0.02 eV.", "The remaining notes are on the crystal's structure and ground state.", "Learned potentials relaxed some other structures of this formula and put them higher, and DFT didn't calculate them, so one may still be lower."]}, "run_times": {"this_property": ["G₀W₀@r²SCAN quasiparticle energies with their ground state, 6 runs (8 atoms): from 7 s (2×2×2 k-mesh, 280 bands, 100 eV screening cutoff) to 41 s (2×2×2 k-mesh, 1,061 bands, 260 eV screening cutoff) on 4 vCPUs (AMD EPYC), summing to 1.9 min.", "r²SCAN+U single point with band energies (8 atoms, 325 k-points, bands at 9 k-points): 9 s on 4 vCPUs (AMD EPYC).", "r²SCAN single point, 2 runs (8 atoms): 10 s (100 k-points) and 16 s (325 k-points) on 4 vCPUs (AMD EPYC).", "r²SCAN single point with band energies, 2 runs (8 atoms, 100 k-points): 11 s (bands at 8 k-points) and 19 s (bands at 83 k-points) on 4 vCPUs (AMD EPYC).", "r²SCAN+SOC single point with band energies (8 atoms, 100 k-points, with a search for the band edges over many further k-points): 12 s on 16 vCPUs (AMD EPYC).", "Together these used 15 vCPU-minutes."]}}